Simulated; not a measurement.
{"formula": "MgTa2O6", "space_group": "P4_2/mnm", "property": "the electronic and static permittivities, Born charges and optical vibrations at Γ", "method": {"name": "the dielectric response, starting from the crystal as relaxed in HSE06+D3", "program": "our DFT code", "run_in": "HSE06+D3", "by_quantity": ["birefringence: HSE06+D3, of the electrons alone, at long wavelengths; in size", "refractive index: HSE06+D3, of the electrons alone, at long wavelengths"], "in_general": "Perturbation theory gives the electronic permittivity and, except in most magnets, the Born charges. Where it can't take the ground state's functional, another stands in. Harmonic vibrations give the ions' part. Against measurements, r²SCAN's electronic permittivity was typically 5% off (HSE06's 2%), at worst 31% high or 66% low, and the top frequency 3%. Across 120 crystals, r²SCAN's static permittivity was typically 4% off below 20, and 21% above. Our DFT code gives the electrons' response and force constants. A repeat uses VASP. Our own scripts take slopes where runs give only forces or Berry phases, impose symmetry and sum rules, find the modes, and apply Gonze and Lee's formulas.", "caveats": ["Our DFT code calculated the response to a field and the vibrations at Γ by perturbation theory in HSE06+D3, for the relaxed crystal. The force constants come from a coarser k-mesh than usual, and are corrected by the change that r²SCAN shows between the two. The field's k-mesh was a little too coarse. So the response is corrected by two thirds of the change that r²SCAN shows from that mesh to a converged one, since HSE06's electronic permittivity changed by about that share in our tests.", "Those differ slightly, which adds to the error of any difference between the runs, and can by itself fail a check."]}, "structure": {"cell": {"a": 4.689, "c": 9.139}, "sites": [["Mg", "2a", 0, 0, 0], ["Ta", "4e", 0, 0, 0.3323], ["O", "4f", 0.3103, 0.3103, 0], ["O", "8j", 0.298, 0.298, 0.3249]], "relaxed_in": "HSE06+D3", "starting_structure": "a measured one from the Crystallography Open Database"}, "values": {"electronic_permittivity": 4.36, "static_permittivity": 28.4, "refractive_index": 2.089, "birefringence": 0.092, "lowest_optical_vibration_at_Γ_in_cm⁻¹": 35, "highest_vibration_at_Γ_without_the_longitudinal_shift_in_cm⁻¹": 921, "highest_vibration_at_Γ_with_the_longitudinal_shift_in_cm⁻¹": 921}, "notes_on_the_results": {"notes": ["Our DFT code calculated the response to a field and the vibrations at Γ by perturbation theory in HSE06+D3, for the relaxed crystal. The force constants come from a coarser k-mesh than usual, and are corrected by the change that r²SCAN shows between the two. The field's k-mesh was a little too coarse. So the response is corrected by two thirds of the change that r²SCAN shows from that mesh to a converged one, since HSE06's electronic permittivity changed by about that share in our tests. Uncorrected, its mean is 4.35.", "Electronic permittivity ε∞, with the ions held: 4.23 in the plane of a and b and 4.62 along c, with a mean of 4.36. Well below the gap and above the vibrations, the mean gives a refractive index of 2.089, and the birefringence is 0.092, with the higher index for a field along c.", "Born charges in e, as means over directions: Mg +2.35 (principal values +2.06, +2.46 and +2.52), Ta +7.02 (principal values +6.01, +7.45 and +7.61), O1 −2.57 (principal values −4.01, −2.42 and −1.27), O2 −2.82 (principal values −5.19, −1.90 and −1.35).", "Static permittivity, with the ions free and the cell held: 28.3 in the plane of a and b and 28.7 along c, with a mean of 28.4. Of the 24.1 that the ions add to the mean, 12.3 comes from the vibration at 219 cm⁻¹ (kinetic energy 76% O and 22% Ta), 7.46 from that at 293 cm⁻¹ (78% O and 22% Ta) and 2.04 from that at 540 cm⁻¹ (93% O). The polar vibrations' mean frequency, weighted by what each adds and taken over inverse squares, is 256 cm⁻¹.", "Optical vibrations at Γ, without the longitudinal shift, run from 35 to 921 cm⁻¹, and number 51. The lowest one's kinetic energy is 99% Ta, and the highest one's 99% O. With the field that a long polar wave brings, the polar vibrations reach 913 cm⁻¹ at most, so the highest frequency is still the 921 of one that isn't polar."]}, "run_times": {"this_calculation": ["Our DFT code, HSE06+D3 DFPT Γ-point phonons with their ground state (18 atoms, 18 k-points): 94 s on 16 vCPUs (AMD EPYC).", "Our DFT code, r²SCAN DFPT Γ-point phonons with their ground state (18 atoms, 18 k-points): 19 s on 4 vCPUs (AMD EPYC).", "Our DFT code, r²SCAN DFPT Γ-point phonons with their ground state (18 atoms, 75 k-points): 32 s on 16 vCPUs (AMD EPYC).", "Our DFT code, HSE06 single point (18 atoms, 18 k-points): 9 s on 16 vCPUs (AMD EPYC).", "Our DFT code, HSE06 DFPT permittivity and Born charges with their ground state (18 atoms, 18 k-points): 2.0 min on 16 vCPUs (AMD EPYC).", "Our DFT code, r²SCAN DFPT permittivity and Born charges with their ground state (18 atoms, 18 k-points): 28 s on 4 vCPUs (AMD EPYC).", "Our DFT code, r²SCAN DFPT permittivity and Born charges with their ground state (18 atoms, 75 k-points, 75-point k-mesh for the density and further k-points of its own for the field's response): 8 s on 16 vCPUs (AMD EPYC).", "Together these used 74 vCPU-minutes."]}}